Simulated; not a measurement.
{"formula": "Pb7SnTe8", "space_group": "Fm-3m", "property": "lattice thermal conductivity", "of": {"temperature_K": 600}, "method": {"name": "the phonons' Boltzmann equation with three-phonon, four-phonon and isotope scattering, and wave-like tunnelling between branches, on forces from r²SCAN+rVV10", "program": "The DFT code, phono3py 4.13 and FourPhonon 1.3, with our own scripts for the force constants", "known_error": "In our tests near 300 K, some in PBEsol, crystals that were too anharmonic for this method or had imaginary modes came out at 0.3 to 4 times the measured value."}, "notes": ["The conductivity is the ordered model's. Scattering by disorder is left out, so the disordered alloy's may be several times lower, above all where it mixes unlike masses.", "Wavevectors q are in the reciprocal axes of the conventional cell.", "The vibrations are calculated without spin–orbit coupling, which can shift them with such heavy atoms.", "The remaining notes are on the crystal's structure and ground state.", "Without spin–orbit coupling, the gap in r²SCAN+rVV10 of a compound of Pb, Bi or Po can be far wider than the real one, as it is in PbTe and Bi₂Te₃.", "With spin–orbit coupling a gap in r²SCAN+rVV10 is usually too narrow, so it needn't be nearer the real one than the gap without."], "caution": "Some of these results are doubtful; see the notes after them.", "structure": {"cell": {"a": 12.943}, "sites": [["Pb", "4a", 0, 0, 0], ["Pb", "24d", 0, 0.25, 0.25], ["Sn", "4b", 0.5, 0.5, 0.5], ["Te", "8c", 0.25, 0.25, 0.25], ["Te", "24e", 0.2527, 0, 0]], "relaxed_in": "r²SCAN+rVV10", "starting_structure": "an ordered model of a disordered alloy, made by putting other elements into a structure from the Materials Project or the Crystallography Open Database and relaxing it with the learned potential PET-OMat"}, "values": {"conductivity_W_per_m_K": null}, "ground_state": {"method": "r²SCAN+rVV10", "program": "dft", "energy_above_hull_meV_per_atom": 2, "magnetic_order": "none"}, "notes_on_the_results": {"notes": ["The conductivity isn't settled, since in displacements as large as thermal motion's at 600 K the cubic forces are 37.1% of the harmonic ones, and we trust force constants of the lattice at rest only up to 30%. The fitted force constants give no imaginary phonon.", "Its phonons' widths are on average 16.4% of their frequencies, counting none as over 100%, where we trust this perturbation theory only up to 8%. Without four-phonon scattering, whose calculated rates are unsure once they are so high, the mean width would be 9.6%. The solution itself came to 0.62 W/(m K), as a mean over directions. That and the figures below may be far off, and count as no values. In our tests, crystals that were too anharmonic mostly came out at 0.4 to 0.9 times their measured conductivities, but CuI at 4 times. The force constants were fitted to the forces in 40 randomly displaced supercells, with Born charges found by perturbation theory with r²SCAN.", "The heat capacity is 1.22 MJ/(m³ K). In displacements as large as classical thermal motion's, the cubic forces are 37% of the harmonic ones. The strongest bonds set that figure, which says little of a loosely held atom. Over all the modes, most of which carry little heat, the phonons' widths are on average 16.4% of their frequencies, and would be 9.6% without four-phonon scattering. Four-phonon collisions make 32% of the scattering of those that carry the heat.", "Half of the heat is carried by phonons below 37 cm⁻¹, and nine tenths below 86, in a spectrum that reaches 124. Half is carried by free paths of over 1.6 nm, in modes that hold 8.1% of the heat capacity. Half is carried by phonons that are faster than 1.3 km/s, and half by those that live longer than 1.2 ps. These medians follow whichever modes still carry the heat, so more scattering can raise them.", "By frequency, 14% of the heat is carried below 20 cm⁻¹, and from there, in steps of 10 cm⁻¹, the shares are 17, 24, 11, 7, 6, 5, 9 and 5%, with 2% above 100. By branch, counted from the lowest at each wavevector, the first 6 carry 15, 11, 8, 5, 4 and 4%, and the other 42 together 53%.", "These are the 8 modes with the largest shares of the heat on this mesh of 343 wavevectors, each with its number of equivalent wavevectors, its frequency, speed and lifetime, and their joint share: branch 3 at q = (1/7, 1/7, 1/7), ×8, 18 cm⁻¹, 2.8 km/s, 6.1 ps, 4.2%; branch 1 at q = (5/7, 3/7, 1/7), ×48, 26 cm⁻¹, 1.5 km/s, 3.4 ps, 2.6%; branch 2 at q = (3/7, 1/7, 1/7), ×24, 18 cm⁻¹, 1.9 km/s, 3.0 ps, 1.9%; branch 5 at q = (2/7, 2/7, 0), ×12, 32 cm⁻¹, 2.8 km/s, 2.0 ps, 1.7%; branch 7 at q = (2/7, 0, 0), ×6, 28 cm⁻¹, 3.5 km/s, 2.0 ps, 1.6%; branch 1 at q = (3/7, 3/7, 1/7), ×24, 21 cm⁻¹, 1.8 km/s, 2.7 ps, 1.6%; branch 4 at q = (5/7, 3/7, 1/7), ×48, 34 cm⁻¹, 1.6 km/s, 1.8 ps, 1.5%; branch 1 at q = (3/7, 1/7, 1/7), ×24, 17 cm⁻¹, 1.6 km/s, 3.0 ps, 1.5%. The modes nearest Γ also stand for the longer waves that the mesh misses, so their shares, and those of the lowest frequencies, depend on the mesh. The four-phonon rates are sampled at random, so the lifetime and share of a mode that is scattered mostly that way can be far off.", "It would be 37% higher without four-phonon scattering, the same with one isotope of each element, and 3% lower by relaxation times, which treat every collision as resisting the flow. Tunnelling between modes gives 41% of it, or 0.25 W/(m K), which is left out of the shares of the heat above. Tunnelling isn't calculated again for any figure in grains, with one isotope or without four-phonon scattering. Our own correction for the longest sound waves, which phono3py's mesh samples poorly, gives 3% of the conductivity. In grains of 100 nm, whose walls scatter every phonon, it is 0.61 W/(m K), or 98% as much.", "At 600 K its phonons are strongly damped. Heat then also shifts their frequencies, which is left out, and can change the value by a third or more. This cell is nearly made up of copies of a smaller one, whose branches it folds together, so tunnelling's share isn't settled. In our test, on structures that a learned potential relaxed and with its forces, practically pure MgO, Si and AlN in cells of 16 to 64 atoms got 11 to 25% less conductivity than in their own cells, and up to 22% of it counted as tunnelling, against under 1%.", "A separate calculation of its harmonic spectrum, by frozen waves, found no imaginary mode at its own wavevectors."]}, "run_times": {"this_property": ["Drawing of randomly displaced supercells: 1 s on 4 vCPUs (AMD EPYC).", "r²SCAN+rVV10 single point, 44 runs: from 13 s (48 atoms, 4 k-points) to 2.3 min (64 atoms, 9 k-points) on 16 vCPUs, summing to 37 min.", "r²SCAN DFPT permittivity and Born charges with their ground state (16 atoms, 4×4×4 k-mesh, 7×7×7 k-mesh for the density and further k-points of its own for the field's response): 75 s on 16 vCPUs (AMD EPYC).", "phono3py and FourPhonon, phonon Boltzmann transport with three-phonon scattering and randomly sampled four-phonon processes, after a fit of force constants to given forces (16 atoms, 343 three-phonon q-points): 48 s on 16 vCPUs (Intel Xeon).", "Together these used 10 vCPU-hours."]}}